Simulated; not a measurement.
{"step": "SiH3Cl* → SiH2Cl* + H*", "face": "C49-TiSi₂(021)", "about": "Part of a network of reactions for the thermal atomic layer deposition of TiSi2 on itself. The slab was cut from the crystal at rev-vdW-DF2's lattice (a = 3.537, b = 13.585, c = 3.572 Å), and is 8.6 Å thick, with its lowest 56% of atoms held and Si outermost. In rev-vdW-DF2 it had the lowest surface energy, by only 0.1%, of 34 endings of 9 low-index faces that aren't polar, each in its smallest cell, at chemical potentials midway between those of the film's equilibria with its two neighbouring solids. In rev-vdW-DF2's tests of this slab with Cl, CO and an adatom, a finer k-mesh than the energies' moved an energy of adsorption by up to 0.010 eV (0.7%), a wider cell (where the site was the same) by 0.01 eV (0.8%), and more held layers by 0.04 eV (3.3%), where the percentages are of those energies' mean size. By rev-vdW-DF2's static energies this ending would take up more Si even at the film's Si-poor limit, so a lone fragment here binds to a face that would probably be partly covered. The solid TiSi2 of a cycle's reactions is the usual form, against which this one's static energy is -0.015 eV an atom in rev-vdW-DF2. The film is taken to be this form of the crystal, though it may grow in another, or be amorphous.", "method": "Plane-wave PAW DFT in our DFT code. rev-vdW-DF2 made the structures and vibrations, from starts that learned potentials proposed, and r²SCAN+rVV10, optB88-vdW and RPBE are single points on those structures. optB88-vdW is close kin to rev-vdW-DF2, so their agreement shows little, and RPBE has no dispersion, so it binds large fragments too weakly. A star marks what is adsorbed. Each fragment is alone in its cell on a clean face, where a film that grows is crowded and rough. Energies are electronic, with no zero-point energy unless they say so. The slab is Ti30Si60, with its lowest 50 atoms held, in a cell of 1.36 nm² by 25 Å, with a dipole correction. Its k-mesh is 2×2 shifted for structures and 3×3 for energies, which are extrapolated from a Gaussian smearing of 0.2 eV. Each energy had a search for lower electronic states. rev-vdW-DF2's also tested for a magnet, and the other methods have spin only where it found one. Wavenumbers are with the slab held still, so by the reduced mass the stretch of a bond to one of its atoms is too low, by up to about half where that atom is much the lighter. Reactants and products are each at their lowest found, and apart, from runs that aren't among those timed here. For a metal complex that any cycle doses, a whole silane, H2, O2, O3 and N2O, that is only among the forms in which it lands from the gas. Free molecules and solids were relaxed in rev-vdW-DF2 too, in cells and meshes of their own, and each method has one cutoff for them and the slab. Atoms count as bonded within 1.22 times the sum of their covalent radii plus 0.1 Å, and hollows of different stacking aren't told apart.", "search": "The learned potential PET-MAD began 18 scans and 40 guesses with the bonds half made, and refined the lowest, which it also tried at 24 other places. Another learned potential climbed from 32 copies of the lowest tops. DFT tried 3 of the lowest paths, and a lower one may exist. Moves between sites and conformers are taken to be faster than the step. One calculator jumped between all these structures, which is the likely cause of any warning on its trajectory's energy.", "known_errors": ["Against 15 barriers of small molecules on Ru, Rh, Ir and NiAl, derived from measurements (three are those of functionals that match molecular beams, one of them RPBE), the mean absolute error was 0.41 eV (46% of the mean size) in rev-vdW-DF2, 0.50 (55%) in r²SCAN+rVV10, 0.35 (39%) in optB88-vdW and 0.16 (18%) in RPBE. On average rev-vdW-DF2 put the 7 from the gas 0.56 eV (77%) too low, the 5 splittings on the surface 0.29 eV (31%) too low and the 3 recombinations 0.28 eV (22%) too high. In rev-vdW-DF2, 29 differences between them of over 0.2 eV (0.87 on average) were 58% off, and 86% had the right sign. So rev-vdW-DF2 missed our pass mark (0.2 eV and 25%, with differences under 50% off and 85% right in sign). RPBE met it. Trends between faces are barely tested. No measured case had a halogen, a precursor or a large ligand, or was on Mo or a silicide.", "A random 162 steps were searched again on PET-MAD alone, about three times as hard and from another seed. In rev-vdW-DF2 its top was over 0.1 eV lower (about 14% of a typical barrier) in 24, and that much higher in 11. Only 10 of the lower ones were converged saddles that lead to the products, and those were at most 0.5 eV lower.", "As a test of the program alone, VASP made r²SCAN+rVV10 single points on the same structures for 1099 steps of smaller fragments without spin. Its barriers differed from our DFT code's by a mean 0.004 eV (0.6% of their mean size), and by at most 0.03."], "outcome": "The top is a saddle that was converged on DFT's forces, with a negative curvature along its mode. DFT relaxations from its two sides gave the structures before and after it. Those could stop at 0.05 eV/Å, so either may be a shelf and no true minimum.", "top_above_the_reactants_eV": {"rev-vdW-DF2": 0.14, "r²SCAN+rVV10": 0.14, "optB88-vdW": 0.19, "RPBE": 0.23, "range": "0.09 eV, 51% of their mean size (0.05 eV without RPBE)"}, "top_above_the_free_molecule_eV": {"rev-vdW-DF2": -0.27, "r²SCAN+rVV10": -0.26, "optB88-vdW": -0.2, "RPBE": 0.45, "range": "0.72 eV, 244% of their mean size (0.07 eV without RPBE)", "signs": "differ, but only by RPBE's"}, "reaction_energy_eV": {"rev-vdW-DF2": -0.99, "r²SCAN+rVV10": -1.17, "optB88-vdW": -0.94, "RPBE": -0.86, "range": "0.31 eV, 31% of their mean size (0.23 eV without RPBE)", "signs": "agree"}, "rates": {"about": "By transition-state theory, at kT/h over the highest in free energy of the top and the two sides, with no tunnelling, diffusion or count of equivalent paths. Where two fragments meet, a constant is per site, and is to be multiplied by both coverages. The adsorbate's atoms vibrate harmonically on a rigid slab, with imaginary modes and those under 50 cm⁻¹ raised to that, which understates the entropy of what is loosely bound.", "°C": [200, 300, 400], "forward": {"rev-vdW-DF2_zero_point_change_to_the_top_eV": -0.06, "rev-vdW-DF2_prefactor_over_the_top_at_300_°C_per_s": "1.6e+12", "log10_rate_constant_per_s": {"rev-vdW-DF2": [11.4, 11.5, 11.7], "r²SCAN+rVV10": [11.3, 11.5, 11.6], "optB88-vdW": [10.8, 11.1, 11.3], "RPBE": [10.4, 10.7, 11.0], "range": [1.0, 0.8, 0.7], "range_without_RPBE": [0.6, 0.4, 0.4]}}, "backward": {"rev-vdW-DF2_zero_point_change_to_the_top_eV": -0.04, "rev-vdW-DF2_prefactor_over_the_top_at_300_°C_per_s": "6.9e+12", "log10_rate_constant_per_s": {"rev-vdW-DF2": [1.1, 3.2, 4.7], "r²SCAN+rVV10": [-0.8, 1.6, 3.3], "optB88-vdW": [1.1, 3.2, 4.7], "RPBE": [1.5, 3.5, 5.0], "range": [2.3, 1.9, 1.7], "range_without_RPBE": [1.9, 1.6, 1.4]}}, "from_the_gas": {"about": "Of an ideal gas that is trapped at every collision, and then either leaves or takes this step, on 15 sites a nm².", "collisions_per_site_and_s_at_10_Pa": [9900.0, 9000.0, 8300.0], "log10_chance_per_collision": {"rev-vdW-DF2": [-0.8, -1.2, -1.4], "r²SCAN+rVV10": [-0.9, -1.2, -1.5], "optB88-vdW": [-1.4, -1.7, -1.9], "RPBE": [-8.4, -7.5, -6.8], "range": [7.6, 6.3, 5.4], "range_without_RPBE": [0.6, 0.5, 0.5]}}}, "in_rev-vdW-DF2": {"apart": {"SiH3Cl*": "Si to 1 Si and 1 Ti; H to 1 Ti", "H*": "H to 1 Si", "SiH2Cl*": "Si to 1 Si and 1 Ti; H to 1 Ti"}, "along_the_path": {"before": {"eV_against_the_top_on_the_structures_mesh": -0.04, "parting_Si1–H2_Å": 1.54, "bonded": "Si to 1 Ti; H to 1 Ti"}, "top": {"eV_against_the_top_on_the_structures_mesh": 0.0, "parting_Si1–H2_Å": 1.75, "bonded": "Si to 1 Si and 1 Ti; H to 1 Ti"}, "after": {"eV_against_the_top_on_the_structures_mesh": -0.72, "parting_Si1–H2_Å": 3.04, "bonded": "Si to 1 Si and 1 Ti; H to 1 Si and 1 Ti; H to 1 Ti"}}, "at_the_top": {"bonds_to_the_slab_Å": {"Si1–Ti(s)": [2.75], "Si1–Si(s)": [2.9], "H2–Ti(s)": [1.84]}, "own_bonds_Å": {"Si1–H2": 1.75, "Si1–H3": 1.5, "Si1–H4": 1.5, "Si1–Cl5": 2.11}, "bader_charge_e": -0.45, "bader_charges_e": {"Si1": 2.09, "H2": -0.51, "H3": -0.63, "H4": -0.64, "Cl5": -0.76}, "work_function_eV": {"clean": 4.95, "with_it": 5.17}, "d_band_centre_of_the_bonded_atoms_when_clean_eV": 1.01, "largest_move_of_a_slab_atom_Å": 0.14, "wavenumbers_cm-1": "33 45 66 122 167 377 454 605 616 683 773 903 1436 2066 2083", "structure_Å": "Si1 0.00 0.00 1.65; H2 -0.29 1.42 0.65; H3 0.46 -1.42 1.79; H4 0.91 0.83 2.51; Cl5 -1.85 0.13 2.67; Ti(s) 0.04 0.72 -1.01; Si(s) -1.64 -1.25 -0.40"}}, "notes": ["SiH3Cl* is taken as it lands from the gas, with no full bond from its Si to the slab. A form with one may be much lower, and may be the one in which it lands on another face.", "In RPBE the reactant lies above the free molecule at this structure, so that method's rates here mean little."], "doubts": ["Some of these results are doubtful; see the notes after them."], "notes_on_the_results": {"doubts": ["On a rigid slab the saddle has no imaginary mode, so its lowest one is left out of the rates."]}, "run_times": ["a search for a fragment's poses with the learned potential PET-MAD (95 atoms): 356 s on 16 vCPUs (Intel Xeon).", "a search for a step's saddles with the learned potential PET-MAD (95 atoms): 1,404 s on 16 vCPUs (AMD EPYC).", "rev-vdW-DF2 search for a saddle and its ends in our DFT code, with the learned potential PET-MAD choosing the steps, 2 runs (95 atoms): 633 to 718 s each on 16 vCPUs (Intel Xeon).", "rev-vdW-DF2 relaxation of a slab in our DFT code (90 atoms): 52 s on 16 vCPUs (Intel Xeon).", "rev-vdW-DF2 single point on a slab in our DFT code, with a search for lower electronic states, 3 runs (90 to 95 atoms): 31 to 283 s each on 16 vCPUs (AMD EPYC, Intel Xeon).", "r²SCAN+rVV10 single point on a slab in our DFT code, with a search for lower electronic states, 2 runs (90 to 95 atoms): 115 to 119 s each on 16 vCPUs (AMD EPYC).", "optB88-vdW single point on a slab in our DFT code, with a search for lower electronic states, 2 runs (90 to 95 atoms): 33 to 115 s each on 16 vCPUs (AMD EPYC, Intel Xeon).", "RPBE single point on a slab in our DFT code, with a search for lower electronic states, 2 runs (90 to 95 atoms): 44 to 52 s each on 16 vCPUs (AMD EPYC).", "searches for saddles and their ends with a learned potential, and not DFT (95 atoms): 21 s on one shared H100.", "rev-vdW-DF2 force constants of an adsorbate by finite differences in our DFT code (95 atoms): 1,008 s on 16 vCPUs (Intel Xeon)."]}